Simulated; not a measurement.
{"formula": "Hf3FeRu2", "space_group": "P4/mmm", "property": "Mössbauer parameters", "of": {"nucleus": "99Ru"}, "method": {"name": "r²SCAN", "program": "dft", "known_error": "In our tests its isomer shifts missed 11 measured ones by 0.06 mm/s on average, of a range of 1.9."}, "notes": ["The parameters are for atoms at rest. Velocities are for the γ ray of 89.4 keV. The coupling is eQVzz, for the excited level's tabulated quadrupole moment Q of +231 mb (Stone, IAEA, INDC(NDS)-0833, 2021).", "The hyperfine field rests on the calculated magnetic order, leaves out its orbital and dipolar parts, which can be as large, and isn't given as a value. In our tests on two oxides, with parallel spins, it was 0.9 and 2.9 times the measured one.", "The isomer shift is against Ru metal, from the density at the nucleus by a straight line that is fitted to the measured shifts of 11 sites. Four of those are complex ions, which we calculated in salts of our own choice. We haven't compared this nucleus's calculated couplings with measured ones.", "Spin–orbit coupling is left out, which can move the gradients at and beside Hf. In our tests it moved some heavy elements' by next to nothing, and Bi's in Bi₂Se₃ by over half.", "The gradients are those of the magnetic state, whose order, uneven filling of the orbitals or slight distortion can give a site a gradient or an asymmetry that the structure's symmetry forbids.", "The remaining notes are on the crystal's structure and ground state.", "r²SCAN puts the magnetic metals Cr, Fe and Co too low in energy beside many of their compounds, so one that has been made can seem unstable, most of all where that element is among its competing phases.", "r²SCAN can give a metal moments that are too large, or that the real one lacks, and can choose the wrong order."], "caution": "Some of these results are doubtful; see the notes after them.", "values": {"sites": {"Ru": {"isomer_shift_mm_per_s": -0.07, "quadrupole_coupling_mm_per_s": 0.03, "contact_hyperfine_field_T": null}}}, "structure": {"cell": {"a": 3.208, "c": 9.575}, "sites": [["Hf", "1a", 0, 0, 0], ["Hf", "2g", 0, 0, 0.3393], ["Fe", "1d", 0.5, 0.5, 0.5], ["Ru", "2h", 0.5, 0.5, 0.1685]], "relaxed_in": "r²SCAN", "starting_structure": "a calculated one from the Alexandria database"}, "ground_state": {"method": "r²SCAN", "program": "dft", "energy_above_hull_meV_per_atom": 21, "magnetic_order": "antiferromagnetic"}, "notes_on_the_results": {"notes": ["At Ru, a coarser mesh of k-points changes the quadrupole coupling by 0.02 mm/s.", "So its gradient, in 10²¹ V/m², isn't given as a value: Vzz = +0.33 along c and η = 0.", "At Ru the calculation gives a contact hyperfine field of size 4.1 T.", "By Löwdin's projections, Ru's d orbitals hold 7.42 electrons, and dxy + dx²−y² − (dxz + dyz)/2 − dz² is +0.01, with z along the axis of Vzz. These counts move charge from anions to cations, so they compare only between sites with like neighbours, and to about 0.03 electron. A positive imbalance makes Vzz more positive, but uneven p orbitals, which aren't counted, often outweigh it."]}, "run_times": {"this_property": ["r²SCAN single point with electric field gradients, 2 runs (12 atoms, spin-polarised): 30 s (484 k-points) and 89 s (968 k-points) on 16 vCPUs (AMD EPYC).", "r²SCAN single point (12 atoms, 484 k-points, spin-polarised): 46 s on 16 vCPUs (AMD EPYC).", "Together these used 44 vCPU-minutes."]}}